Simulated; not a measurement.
{"formula": "ZrS2", "space_group": "P-3m1", "property": "relaxed structure and ground state", "method": {"name": "optB88-vdW", "program": "VASP 6.6.1", "in_general": "The crystal is relaxed with density functional theory in VASP, a plane-wave PAW code, using optB88-vdW, a nonlocal van der Waals functional, with spin. DFT starts from a learned potential's guess (PET-MAD or PET-OMat) where that lies near the starting structure, and from the starting structure too where the guess goes far. A few collinear magnetic orders are tried wherever a moment survives, and the relaxation keeps the starting symmetry unless such an order lowers it. All this is at 0 K, for perfectly ordered crystals, without zero-point energy, spin–orbit coupling or a Hubbard U. VASP gives the energies, forces and stresses, and our own optimiser moves the atoms and the cell, with the stress corrected for the finite cutoff."}, "values": {"volume_Å3_per_atom": 22.9, "density_g_per_cm3": 3.75, "formation_energy_eV_per_atom": -1.687, "band_gap_eV": 0.85, "least_direct_gap_eV": 1.48, "magnetic_order": "none"}, "structure": {"cell": {"a": 3.678, "c": 5.863}, "sites": [["Zr", "1a", 0, 0, 0], ["S", "2d", "1/3", "2/3", 0.2483]], "relaxed_in": "optB88-vdW", "starting_structure": "a calculated one from the Materials Project", "before_relaxation": {"space_group": "P-3m1", "cell": {"a": 3.691, "c": 6.041}, "sites": [["Zr", "1a", 0, 0, 0], ["S", "2d", "1/3", "2/3", 0.2379]]}}, "notes_on_the_results": {"notes": ["Relaxed ZrS₂: space group P-3m1, 3 atoms in the primitive cell, 22.90 Å³ per atom, 3.75 g/cm³", "Neighbours: Zr has 6 S at 2.57 Å [ZrS₆ octahedron]. S has 3 Zr at 2.57 Å. The shortest Zr–Zr distance is 3.68 Å.", "The strongest bonds, judged by their lengths, form layers, and the shortest contact between those is S–S at 3.64 Å.", "Formation energy: −1.687 eV per atom, from hcp Zr (space group P6_3/mmc) and orthorhombic S₈ (space group Fddd).", "Magnetism: no moments survive from a start with parallel spins.", "Band gap (optB88-vdW): 0.85 eV, indirect, from a point near k = (0.07, 0, 0) to L. The least direct gap is 1.48 eV, at Γ. Here k is in the reciprocal axes of the conventional cell."]}, "run_times": {"this_calculation": ["VASP, optB88-vdW single point, 2 runs (3 atoms): 19 s (75 k-points, spin-polarised, light settings) and 26 s (384 k-points) on 16 vCPUs (AMD EPYC).", "The learned potential PET-OMat, finite-difference Hessian to precondition DFT's relaxation, 3 runs (3 atoms): 7 to 9 s each on 4 vCPUs (AMD EPYC), summing to 25 s.", "VASP, optB88-vdW relaxation, 3 runs (3 atoms): from 52 s (320 k-points, 3 steps) to 2.2 min (196 k-points, 3 steps) on 16 vCPUs, summing to 4.1 min.", "VASP, optB88-vdW single point with band energies (3 atoms, 320 k-points, bands at 294 k-points): 46 s on 16 vCPUs (AMD EPYC).", "Together these used 92 vCPU-minutes."]}}